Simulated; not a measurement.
{"formula": "Sr4Mg3In", "space_group": "P4/mmm", "property": "orbital make-up of the electronic states", "method": {"name": "r²SCAN, with Löwdin's projections of the states", "program": "our DFT code", "known_error": "In our tests on 61 crystals, our DFT code and VASP agreed within 0.05 eV on a centre and 1 point on a share nine times in ten, but another choice of orbitals often changes a share by 10 to 60% of itself, and typically moves a centre by 0.1 eV, or by 0.3 for an early metal's d and 0.7 for a metal's p."}, "notes": ["Our DFT code projects the states on free atoms' orbitals, made orthogonal by Löwdin's method, and our own script averages over energy, so counts and shares are approximate.", "A shell's centre is the mean energy of the middle 80% of its filled states, over all its element's atoms, and its marks are the means around their 10% and 90% points. Its count includes its share of the bonds, so a formally empty shell has one too.", "Energies are from the Fermi level, and states are counted down to −17 eV. A shell may have gaps between its marks, so its centre is a mean and needn't be a level. Weight in a distant band can pull a mark far out, and the centre too.", "Densities of states are of both spins, and are converged to about 5%, except beside narrow peaks and in dips. Those at the Fermi level are averaged over about 0.1 eV, so beside a steep edge they take in its tail.", "The rest of the states lies in shells that aren't named, such as most elements' outer s, or in no orbital, as between the atoms. Most metals' empty p shells aren't projected on, so their neighbours' counts and shares take in part of that weight.", "The empty d shell of Sr is projected on for the shares, and not for the counts.", "The d shell of Sr is wide enough to take in part of the neighbours' states, so its weight at the Fermi level can be too high.", "These states are calculated without spin–orbit coupling, which would split In 5p."], "structure": {"cell": {"a": 4.132, "c": 16.859}, "sites": [["Sr", "2g", 0, 0, 0.128], ["Sr", "2g", 0, 0, 0.3837], ["Mg", "1c", 0.5, 0.5, 0], ["Mg", "2h", 0.5, 0.5, 0.2547], ["In", "1d", 0.5, 0.5, 0.5]], "relaxed_in": "r²SCAN", "starting_structure": "a calculated one from the Alexandria database"}, "values": {"filled_shells": {"In 5s": {"electrons_per_atom": 1.7, "centre_eV": -5.05, "lower_mark_eV": -6.0, "upper_mark_eV": -2.6}, "In 5p": {"electrons_per_atom": 3.0, "centre_eV": -1.09, "lower_mark_eV": -2.8, "upper_mark_eV": -0.3}}, "states_at_the_fermi_level_per_eV_per_atom": 0.79, "mean_states_per_eV_per_atom_in_ranges_from_the_fermi_level": {"−1.5 to 0 eV": 0.66, "−0.3 to 0 eV": 0.74, "0 to 0.3 eV": 0.75, "0 to 1.5 eV": 0.63}, "shares_at_the_fermi_level_percent": {"Sr 4d": 57, "In 5p": 12, "In 5s": 1, "the rest": 31}, "states_at_the_fermi_level_per_eV_per_atom_of_its_element": {"Sr 4d": 0.89, "In 5s": 0.041, "In 5p": 0.73}}, "ground_state": {"method": "r²SCAN", "program": "our DFT code", "energy_above_hull_meV_per_atom": 57, "magnetic_order": "none"}, "notes_on_the_results": {"notes": ["Within 1.5 eV of the Fermi level the density of states, per eV and atom and averaged over about 0.1 eV, is highest (0.93) at −0.50 eV. Within 1.5 eV of the Fermi level it is lowest (0.38) at the lower end of that range."]}, "run_times": {"this_property": ["Our DFT code, r²SCAN single point with density of states, 2 runs (8 atoms, 243 k-points, 1,024-point k-mesh for the density of states): 15 to 17 s each on 16 vCPUs (AMD EPYC).", "Of these, the runs added for the analysis of the shells (methods run: r²SCAN) used 4.0 vCPU-minutes.", "Of these, the runs added for the analysis of the Fermi level (methods run: r²SCAN) used 4.5 vCPU-minutes.", "A calculation may also rest on runs that weren't added for it."]}}